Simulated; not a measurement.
{"formula": "Mn5Ru", "space_group": "Cmmm", "property": "magnetic moments under pressure", "method": {"name": "r²SCAN, from cells of slightly less and more volume with the shape and atoms relaxed, at 0 K", "program": "dft", "known_error": "In our tests of r²SCAN on three strongly magnetic metals, the net moment's fall with pressure was within 12% of the measured one in two of them, but three times too small in YFe₂, and in 29 crystals whose d ln m/d ln V was 1 or more, another meta-GGA found no magnetic order in half, and typically differed by a factor of two in the rest."}, "notes": ["r²SCAN can give V, Cr or Mn moments that are too large, or that the real metal lacks, and may then make it far too soft. In one test, on ten metals in which a third or more of the atoms were of those elements and had at least 1 μB, three bulk moduli were 24 to 43% below the measured ones, and the rest within 18%.", "The remaining notes are on the crystal's structure and ground state.", "r²SCAN can give a metal moments that are too large, or that the real one lacks, and can choose the wrong order.", "r²SCAN's large moments on Mn made several metals' volumes over 5% too large in our tests."], "caution": "The crystal's structure or ground state is in some doubt; see the notes after the results.", "structure": {"cell": {"a": 4.106, "b": 10.138, "c": 4.086}, "sites": [["Mn", "2a", 0, 0, 0], ["Mn", "4i", 0, 0.3333, 0], ["Mn", "4j", 0, 0.1671, 0.5], ["Ru", "2c", 0.5, 0, 0.5]], "relaxed_in": "r²SCAN", "starting_structure": "a calculated one from the Alexandria database"}, "values": {"log_moment_slope_with_log_volume": 0.68, "hydrostatic_bulk_modulus_GPa": 105}, "ground_state": {"method": "r²SCAN", "program": "dft", "energy_above_hull_meV_per_atom": 9, "magnetic_order": "antiferromagnetic"}, "notes_on_the_results": {"notes": ["With 2% less and more volume (steps of 0.02 in ln V), and the shape and atoms relaxed, in the same magnetic order, the pressure changes by +2.18 and −2.01 GPa, which is a bulk modulus of 105 GPa. Each 1% of volume changes a by 0.35%, b by 0.30% and c by 0.35%.", "The integral of the spin density's size, which is 3.34 μB per atom, changes by −1.40% when squeezed and by +1.34% when stretched, so d ln m/d ln V is 0.68.", "The remaining notes are on the crystal's structure and ground state.", "The crystal's relaxation moved far from the starting structure."]}, "run_times": {"this_property": ["r²SCAN relaxation in a fixed cell, 8 runs (12 atoms, 504 k-points, spin-polarised): from 15 s (1 step) to 40 s (2 steps) on 16 vCPUs, summing to 3.2 min."]}}